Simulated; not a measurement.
{"formula": "CdP4", "space_group": "P2_1/c", "property": "electric field gradients and quadrupole couplings", "method": {"name": "r²SCAN", "program": "dft", "known_error": "In our tests on 74 crystals, 83 quadrupole couplings of various elements lay typically 10% from the measured ones, and within 25% four times in five, though small ones can be far off."}, "notes": ["The gradients are for atoms at rest. Vzz is the tensor's principal value of largest size. A site's number counts its element's sites in the structure's order."], "caution": "Some of these results are doubtful; see the notes after them.", "structure": {"cell": {"a": 5.289, "b": 5.176, "c": 7.66, "beta": 99.41}, "sites": [["Cd", "2a", 0, 0, 0], ["P", "4e", 0.2623, 0.2104, 0.7519], ["P", "4e", 0.3995, 0.602, 0.1003]], "relaxed_in": "r²SCAN", "starting_structure": "a measured one from the Crystallography Open Database"}, "values": {"sites": {"Cd": {"Vzz_1e21_V_per_m2": 11.9, "asymmetry": 0.61, "Vzz_axis": "towards a neighbouring P"}, "P1": {"Vzz_1e21_V_per_m2": -9.12, "asymmetry": 0.82}, "P2": {"Vzz_1e21_V_per_m2": -8.01, "asymmetry": 0.17}}}, "ground_state": {"method": "r²SCAN", "program": "dft", "energy_above_hull_meV_per_atom": 0, "magnetic_order": "none"}, "notes_on_the_results": {"notes": ["Where the asymmetry is near 1, Vzz's sign and axis say little.", "The remaining notes are on the crystal's structure and ground state.", "At its size, the gap in r²SCAN is typically 20 to 40% too narrow, by our tests, and can be under half the real one."]}, "run_times": {"this_property": ["r²SCAN single point with electric field gradients (10 atoms, 200 k-points): 14 s on 4 vCPUs (AMD EPYC)."]}}